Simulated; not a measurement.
{"formula": "Ba2CoUO6", "space_group": "Fm-3m", "property": "altermagnetism and spin splitting", "method": {"name": "r²SCAN+U (U = 2.3 eV on Co and 1 eV on uranium)", "program": "dft", "known_error": "Its classing of a given order agreed with a second analysis for all 137 antiferromagnets in our tests, so it is as sure as the calculated order and structure."}, "notes": ["The values leave out spin–orbit coupling.", "The remaining notes are on the crystal's structure and ground state.", "In our tests on oxides, the gap in r²SCAN with a U missed measured ones by 0.5 eV on average, and was about as often too wide as too narrow.", "With spin–orbit coupling a gap in r²SCAN+U is usually too narrow, so it needn't be nearer the real one than the gap without.", "r²SCAN+U can choose the wrong magnetic order, or give one to a crystal that really has none."], "structure": {"cell": {"a": 8.395}, "sites": [["Ba", "8c", 0.25, 0.25, 0.25], ["Co", "4a", 0, 0, 0], ["U", "4b", 0.5, 0.5, 0.5], ["O", "24e", 0.252, 0, 0]], "relaxed_in": "r²SCAN+U (U = 2.3 eV on Co and 1 eV on uranium)", "starting_structure": "a calculated one from the Materials Project"}, "values": {"is_altermagnet": false, "largest_spin_moment_within_a_sphere_μB": 2.61}, "ground_state": {"method": "r²SCAN+U", "program": "dft", "energy_above_hull_meV_per_atom": 0, "magnetic_order": "antiferromagnetic"}, "notes_on_the_results": {"notes": ["In the calculated order, spins are opposed in 2/3 of the Co–Co pairs at 5.94 Å and in none at 8.39 Å. The real crystal's pattern can be another.", "It isn't an altermagnet, since a translation takes one spin's atoms to the other's, which makes the two spins' bands the same at every k-point. None of the orders that were searched is one."]}}